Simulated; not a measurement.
{"formula": "V6PtSn", "space_group": "Pm-3", "property": "Mössbauer parameters", "of": {"nucleus": "119Sn"}, "method": {"name": "r²SCAN", "program": "dft", "known_error": "In our tests its isomer shifts missed 27 measured ones by 0.12 mm/s on average, and its splittings were typically a quarter off, and too large for tin(II)."}, "notes": ["The parameters are for atoms at rest. Velocities are for the γ ray of 23.87 keV. The splitting has the sign of eQVzz, for the excited level's tabulated quadrupole moment Q of −132 mb (Stone, IAEA, INDC(NDS)-0833, 2021).", "The hyperfine field rests on the calculated magnetic order, leaves out its orbital and dipolar parts, and isn't given as a value. At Sb in Pd₂MnSb it was 15% too large (Phys. Rev. C 13, OSTI 7362589).", "The isomer shift is against CaSnO₃ or SnO₂, from the density at the nucleus by a straight line that is fitted to the measured shifts of 27 sites. How well it ranks similar crystals hasn't been tested.", "Spin–orbit coupling is left out, which can move the gradients at and beside Pt and Sn. In our tests it moved some heavy elements' by next to nothing, and Bi's in Bi₂Se₃ by over half.", "The gradients are those of the magnetic state, whose order, uneven filling of the orbitals or slight distortion can give a site a gradient or an asymmetry that the structure's symmetry forbids."], "caution": "The crystal's structure or ground state is in some doubt; see the notes after the results.", "structure": {"cell": {"a": 4.888}, "sites": [["V", "6f", 0.2411, 0, 0.5], ["Pt", "1a", 0, 0, 0], ["Sn", "1b", 0.5, 0.5, 0.5]], "relaxed_in": "r²SCAN", "starting_structure": "a calculated one from the Open Quantum Materials Database"}, "values": {"sites": {"Sn": {"isomer_shift_mm_per_s": 1.49, "quadrupole_splitting_mm_per_s": -0.08, "Vzz_1e21_V_per_m2": 0.98, "asymmetry": 0, "Vzz_axis": "along ⟨111⟩", "contact_hyperfine_field_T": null}}}, "ground_state": {"method": "r²SCAN", "program": "dft", "energy_above_hull_meV_per_atom": 65, "magnetic_order": "antiferromagnetic"}, "notes_on_the_results": {"notes": ["At Sn the calculation gives a contact hyperfine field of zero.", "By Löwdin's projections, Sn's valence shell holds 1.34 s and 3.40 p electrons, of which the p orbital along the axis of Vzz holds 1.13 electrons, and the two across it 1.13 each on average. These counts move charge from anions to cations, so they compare only between sites with like neighbours, and to about 0.03 electron. In our tests an imbalance of under 0.2 electron followed the gradient poorly. In a few test crystals an s electron was worth about +3.6 mm/s of shift, and a p electron −0.4.", "The structure's symmetry would allow no gradient at Sn, but the magnetic order, or a distortion too slight to be shown, breaks that symmetry.", "The remaining notes are on the crystal's structure and ground state.", "DFT often gives a metal weak moments that the real one lacks, so this one's may not be real.", "In its magnetic order, a distortion strains the crystal by up to 0.8% and shifts atoms by up to 0.02 Å, which is averaged out in the structure that is given."]}, "run_times": {"this_property": ["r²SCAN single point with electric field gradients, 2 runs (8 atoms, spin-polarised): 1.7 min (2,000 k-points) and 3.2 min (3,456 k-points) on 16 vCPUs (AMD EPYC).", "r²SCAN single point (8 atoms, 686 k-points, spin-polarised): 51 s on 16 vCPUs (AMD EPYC).", "Together these used 93 vCPU-minutes."]}}